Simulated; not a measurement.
{"material": "CoSi on ZnTe(110)", "family": "semiconductors under one contact", "design": {"semiconductor": "ZnTe", "face": "(110)", "contact": "CoSi"}, "name": "CoSi on ZnTe(110)", "semiconductor": "ZnTe", "semiconductor_face": "(110)", "contact": "CoSi", "contact_structure": "FeSi type", "contact_space_group": "P2_13", "spin": "none, so any magnetic order is left out", "terminating_element": null, "segregated_element": null, "method": "Periodic cells of alternating semiconductor and contact, each with two interfaces and its own orientation of the contact, which takes the strain. The learned potential PET-MAD chose each cell's endings and arrangement. Our DFT code then relaxed all but the semiconductor's middle in r²SCAN (PAW, 480 eV). A barrier joins r²SCAN's Fermi level to the bulk's HSE06 band edges through the electrostatic potential in that middle, with spin–orbit coupling in the valence edge. It and the interface energy are means of the cell's two interfaces. The interface energy is against the bulk semiconductor and the strained contact, whose strain energy is the learned potential's, at the chemical potentials given, which are in the middle of any range that is left free, and against the pure element for any added atoms. That with no reservoir has each cell at the potentials that favour it least, of those that the two crystals allow. A relaxation has settled once its forces are under 0.12 eV/Å and the next step promises under 0.03 eV, or once they are under 0.35 eV/Å and two steps have gained under 0.03 eV.", "check_against_measurements": {"summary": "The calculated electron barriers were compared with 84 published values, for cleanly laid metals and a few silicides on 16 semiconductors, and their difference between two semiconductors under one contact was 0.42 eV off (root mean square), or 0.38 eV without two partly finished cases. Diamond, SiC, GaN and ZnO were then set aside, as their barriers had been 0.6 to 1.2 eV off in separate checks of changing the contact, and on the other eleven it was 0.30 eV off, against 0.58 eV for predicting none, with barriers that were 0.16 eV too low on average, and nearly 0.4 eV on ZnS, ZnTe and CdTe. The difference between two contacts on one III–V crystal was worse than predicting none, and so was that between two nitrides or other such compounds on Si or Ge. On Ge, counting a later comparison, six of the seven contacts that were calculated under 0.35 eV measure 0.49 to 0.60. The ordered alloys, InAs, GaSb, AlSb, AlP, BP, BAs, BeTe, CdSe, the polar faces of CdS, compound contacts on any of these but Si and Ge, hole barriers, interface energies and the effect of changing the face are unchecked.", "properties": {"electron barrier": {"bar": "missed, with an error in a change of 0.42 eV, against a bar of 0.40 and 1.50 for predicting no change, once two partly finished cases are counted", "least_change_taken_as_resolved": "0.45 eV"}}, "failed": {"a barrier's change between two contacts on one III–V crystal": "an error in a change of 0.22 eV, against a bar of 0.40 and 0.17 for predicting no change", "a barrier's change between two nitrides or other such compounds on Si or Ge": "an error in a change of 0.36 eV, against a bar of 0.40 and 0.26 for predicting no change"}}, "notes": ["every interface is clean and at 0 K; the search lets the outer 3 to 4 Å of each crystal mix, which for a reactive metal can take up most or all of the contact, as that may be only 11 Å thick", "the search is short and can miss the lowest arrangement, and the barriers have no image lowering or band bending", "the k-mesh is shifted to leave out the zone's centre, so states at a band's very edge aren't sampled; a negative barrier means that the Fermi level lies in the band, and its size is rough", "VASP supplied the band edges' small steps from the k-mesh to the true extrema, and the spin–orbit shift"], "electron_barrier_eV": 1.05, "hole_barrier_eV": 0.9, "hse06_band_gap_eV": 1.96, "interface_energy_J_per_m2": 1.96, "interface_energy_with_no_reservoir_J_per_m2": 2.17, "values_are": "means over the cells", "cells_without_a_result": 0, "barrier_standard_error_eV": 0.07, "barrier_standard_error_is": "from the 0.14 eV by which such a contact's cells usually scatter", "chemical_potentials_against_the_elements_eV": {"Zn": -0.57, "Te": -0.57, "Co": -0.49, "Si": -0.49}, "cells": [{"contact_face": "(110)", "contact_strains_percent": [-1.4, -1.4], "area_angstrom2": 52.9, "formula": "Co36Si34Te24Zn24", "electron_barrier_eV": 1.2, "hole_barrier_eV": 0.76, "interface_energy_J_per_m2": 1.87, "rough_electron_barriers_at_the_semiconductors_upper_and_lower_faces_from_the_field_in_its_middle_eV": [1.06, 1.34], "k_mesh": [4, 4, 1], "largest_force_eV_per_angstrom": 0.072, "relaxation_settled": true, "thickest_mixed_layer_angstrom": 0.0, "contact_atoms": 70, "contact_atoms_over_3.6_angstrom_from_the_semiconductors": 46, "structure_from_the_learned_potential": {"lattice_angstrom": [[4.324, 6.115, 0.0], [-4.324, 6.115, 0.0], [0.731, 2.043, 39.855]], "species": ["Co", "Co", "Si", "Si", "Si", "Si", "Si", "Si", "Co", "Co", "Si", "Si", "Co", "Co", "Co", "Co", "Si", "Si", "Zn", "Zn", "Te", "Te", "Te", "Te", "Zn", "Zn", "Zn", "Zn", "Te", "Te", "Te", "Te", "Zn", "Zn", "Te", "Te", "Zn", "Zn", "Te", "Te", "Zn", "Zn", "Te", "Te", "Zn", "Zn", "Te", "Te", "Zn", "Zn", "Te", "Te", "Zn", "Zn", "Te", "Te", "Zn", "Zn", "Zn", "Zn", "Te", "Te", "Te", "Te", "Zn", "Zn", "Co", "Co", "Co", "Co", "Si", "Si", "Co", "Co", "Si", "Si", "Si", "Si", "Si", "Si", "Co", "Co", "Co", "Co", "Co", "Co", "Co", "Co", "Si", "Si", "Si", "Si", "Si", "Si", "Si", "Si", "Co", "Co", "Co", "Co", "Co", "Co", "Co", "Co", "Si", "Si", "Si", "Si", "Si", "Si", "Si", "Si", "Co", "Co", "Co", "Co", "Co", "Co"], "cartesian_positions_angstrom": [[-1.124, 3.617, -16.34], [-1.124, 9.732, -16.34], [-2.421, 7.901, -16.289], [1.903, 7.901, -16.289], [1.075, 4.253, -15.753], [1.075, 10.368, -15.753], [3.208, 5.879, -15.294], [-1.116, 5.879, -15.294], [-3.314, 6.44, -14.854], [1.01, 6.44, -14.854], [-0.211, 8.316, -14.646], [-0.211, 2.201, -14.646], [-2.324, 8.852, -14.126], [2.0, 8.852, -14.126], [-0.23, 4.357, -13.919], [-0.23, 10.471, -13.919], [-2.379, 4.886, -13.396], [1.945, 4.886, -13.396], [-0.085, 12.114, -12.046], [-0.084, 5.999, -12.046], [2.106, 7.676, -11.885], [-2.217, 7.678, -11.884], [0.004, 4.604, -9.739], [0.004, 10.719, -9.74], [-2.154, 3.088, -9.693], [-2.154, 9.203, -9.692], [-0.001, 6.11, -7.57], [-0.001, 12.224, -7.57], [2.161, 7.639, -7.562], [-2.164, 7.64, -7.563], [0.0, 10.701, -5.405], [0.0, 4.586, -5.405], [2.162, 3.057, -5.405], [-2.162, 3.057, -5.405], [-2.162, 7.643, -3.243], [2.162, 7.643, -3.243], [-4.324, 6.115, -3.243], [0.0, 6.115, -3.243], [0.0, 10.701, -1.081], [0.0, 4.586, -1.081], [-2.162, 9.172, -1.081], [-2.162, 3.057, -1.081], [-2.162, 7.643, 1.081], [2.162, 7.643, 1.081], [-4.324, 6.115, 1.081], [0.0, 6.115, 1.081], [0.0, 10.701, 3.243], [0.0, 4.586, 3.243], [-2.162, 9.172, 3.243], [-2.162, 3.057, 3.243], [-2.162, 7.643, 5.405], [2.162, 7.643, 5.405], [-4.324, 6.115, 5.405], [0.0, 6.115, 5.405], [-0.003, 4.557, 7.525], [-0.003, 10.672, 7.526], [2.157, 9.15, 7.592], [-2.167, 9.15, 7.592], [0.053, 6.176, 9.565], [-4.27, 6.176, 9.565], [2.206, 7.67, 9.815], [-2.118, 7.671, 9.815], [0.315, 10.778, 11.781], [0.315, 4.663, 11.781], [1.31, 8.321, 12.319], [1.313, 2.208, 12.32], [2.636, 4.766, 13.296], [-1.688, 4.766, 13.296], [-3.784, 6.332, 13.583], [0.54, 6.331, 13.583], [2.662, 6.876, 14.027], [-1.662, 6.876, 14.028], [-0.404, 2.589, 14.213], [-0.404, 8.704, 14.213], [1.806, 9.361, 14.707], [1.807, 3.247, 14.708], [-0.334, 10.886, 15.079], [-0.334, 4.771, 15.079], [0.473, 1.154, 15.688], [0.473, 7.269, 15.688], [1.775, 5.424, 15.727], [-2.549, 5.424, 15.727], [2.682, 7.839, 16.398], [-1.642, 7.839, 16.398], [0.516, 3.257, 16.63], [0.516, 9.371, 16.629], [-0.392, 5.66, 17.266], [3.931, 5.66, 17.266], [-1.696, 3.828, 17.255], [2.628, 3.828, 17.255], [-2.511, 6.307, 17.848], [1.813, 6.307, 17.848], [-0.343, 1.725, 18.245], [-0.343, 7.84, 18.245], [0.467, 4.209, 18.826], [0.467, 10.324, 18.826], [-2.552, 8.486, 18.843], [1.771, 8.486, 18.843], [2.682, 4.782, 19.496], [-1.642, 4.782, 19.496], [-3.802, 6.314, 19.732], [0.521, 6.314, 19.732], [-0.389, 2.608, 20.387], [-0.389, 8.723, 20.387], [2.629, 6.887, 20.4], [-1.694, 6.887, 20.4], [1.822, 9.368, 20.982], [1.822, 3.254, 20.982], [-0.352, 10.903, 21.377], [-0.352, 4.788, 21.377], [0.467, 1.156, 21.972], [0.467, 7.271, 21.972], [-2.555, 5.43, 21.957], [1.769, 5.43, 21.957], [-1.637, 7.836, 22.596], [2.686, 7.836, 22.596], [0.524, 9.381, 22.829], [0.524, 3.266, 22.829]]}, "structure_relaxed_in_r2scan": {"lattice_angstrom": [[4.324, 6.115, 0.0], [-4.324, 6.115, 0.0], [0.739, 2.028, 39.864]], "species": ["Co", "Co", "Si", "Si", "Si", "Si", "Si", "Si", "Co", "Co", "Si", "Si", "Co", "Co", "Co", "Co", "Si", "Si", "Zn", "Zn", "Te", "Te", "Te", "Te", "Zn", "Zn", "Zn", "Zn", "Te", "Te", "Te", "Te", "Zn", "Zn", "Te", "Te", "Zn", "Zn", "Te", "Te", "Zn", "Zn", "Te", "Te", "Zn", "Zn", "Te", "Te", "Zn", "Zn", "Te", "Te", "Zn", "Zn", "Te", "Te", "Zn", "Zn", "Zn", "Zn", "Te", "Te", "Te", "Te", "Zn", "Zn", "Co", "Co", "Co", "Co", "Si", "Si", "Co", "Co", "Si", "Si", "Si", "Si", "Si", "Si", "Co", "Co", "Co", "Co", "Co", "Co", "Co", "Co", "Si", "Si", "Si", "Si", "Si", "Si", "Si", "Si", "Co", "Co", "Co", "Co", "Co", "Co", "Co", "Co", "Si", "Si", "Si", "Si", "Si", "Si", "Si", "Si", "Co", "Co", "Co", "Co", "Co", "Co"], "cartesian_positions_angstrom": [[-1.137, 3.642, -16.316], [-1.137, 9.756, -16.316], [-2.41, 7.918, -16.302], [1.914, 7.918, -16.302], [1.057, 4.281, -15.76], [1.057, 10.396, -15.76], [3.208, 5.895, -15.314], [-1.116, 5.896, -15.314], [-3.311, 6.463, -14.874], [1.013, 6.463, -14.874], [-0.214, 8.335, -14.63], [-0.214, 2.221, -14.63], [-2.307, 8.865, -14.097], [2.016, 8.865, -14.097], [-0.239, 4.39, -13.917], [-0.239, 10.504, -13.917], [-2.385, 4.906, -13.422], [1.939, 4.906, -13.422], [-0.08, 12.113, -12.038], [-0.08, 5.998, -12.038], [2.104, 7.646, -11.866], [-2.219, 7.646, -11.865], [0.003, 4.586, -9.73], [0.003, 10.701, -9.73], [-2.15, 3.072, -9.684], [-2.15, 9.187, -9.683], [-0.002, 6.103, -7.573], [-0.002, 12.217, -7.573], [2.161, 7.634, -7.555], [-2.162, 7.634, -7.555], [0.0, 10.701, -5.405], [0.0, 4.586, -5.405], [2.162, 3.057, -5.405], [-2.162, 3.057, -5.405], [-2.162, 7.643, -3.243], [2.162, 7.643, -3.243], [-4.324, 6.115, -3.243], [0.0, 6.115, -3.243], [0.0, 10.701, -1.081], [0.0, 4.586, -1.081], [-2.162, 9.172, -1.081], [-2.162, 3.057, -1.081], [-2.162, 7.643, 1.081], [2.162, 7.643, 1.081], [-4.324, 6.115, 1.081], [0.0, 6.115, 1.081], [0.0, 10.701, 3.243], [0.0, 4.586, 3.243], [-2.162, 9.172, 3.243], [-2.162, 3.057, 3.243], [-2.162, 7.643, 5.405], [2.162, 7.643, 5.405], [-4.324, 6.115, 5.405], [0.0, 6.115, 5.405], [-0.024, 4.551, 7.521], [-0.024, 10.665, 7.521], [2.136, 9.143, 7.594], [-2.188, 9.143, 7.594], [0.034, 6.143, 9.586], [-4.29, 6.143, 9.586], [2.183, 7.653, 9.798], [-2.141, 7.653, 9.798], [0.302, 10.749, 11.81], [0.302, 4.634, 11.81], [1.249, 8.261, 12.282], [1.25, 2.147, 12.283], [2.642, 4.791, 13.291], [-1.682, 4.791, 13.291], [-3.775, 6.345, 13.599], [0.549, 6.345, 13.599], [2.675, 6.891, 14.052], [-1.649, 6.891, 14.052], [-0.374, 2.606, 14.182], [-0.374, 8.721, 14.181], [1.816, 9.376, 14.692], [1.816, 3.262, 14.692], [-0.324, 10.9, 15.083], [-0.324, 4.785, 15.083], [0.485, 1.159, 15.692], [0.485, 7.274, 15.692], [1.794, 5.428, 15.725], [-2.53, 5.428, 15.725], [2.688, 7.85, 16.367], [-1.635, 7.85, 16.367], [0.519, 3.262, 16.613], [0.519, 9.377, 16.613], [-0.378, 5.674, 17.253], [3.946, 5.674, 17.253], [-1.692, 3.837, 17.26], [2.632, 3.837, 17.26], [-2.502, 6.312, 17.85], [1.822, 6.312, 17.85], [-0.337, 1.729, 18.244], [-0.337, 7.843, 18.244], [0.472, 4.218, 18.828], [0.472, 10.332, 18.828], [-2.542, 8.483, 18.826], [1.782, 8.483, 18.826], [2.683, 4.784, 19.486], [-1.641, 4.784, 19.486], [-3.802, 6.321, 19.747], [0.522, 6.321, 19.747], [-0.378, 2.627, 20.392], [-0.378, 8.742, 20.392], [2.636, 6.89, 20.396], [-1.688, 6.89, 20.396], [1.825, 9.376, 20.976], [1.825, 3.262, 20.976], [-0.348, 10.911, 21.386], [-0.348, 4.797, 21.386], [0.466, 1.164, 21.966], [0.466, 7.278, 21.966], [-2.546, 5.435, 21.981], [1.778, 5.435, 21.981], [-1.643, 7.841, 22.594], [2.681, 7.841, 22.594], [0.537, 9.386, 22.846], [0.537, 3.271, 22.846]]}}, {"contact_face": "(110)", "contact_strains_percent": [-1.4, -1.4], "area_angstrom2": 79.3, "formula": "Co48Si43Te40Zn37", "electron_barrier_eV": 0.95, "hole_barrier_eV": 1.01, "interface_energy_J_per_m2": 2.11, "rough_electron_barriers_at_the_semiconductors_upper_and_lower_faces_from_the_field_in_its_middle_eV": [0.87, 1.03], "k_mesh": [4, 4, 1], "largest_force_eV_per_angstrom": 0.028, "relaxation_settled": true, "thickest_mixed_layer_angstrom": 0.0, "contact_atoms": 91, "contact_atoms_over_3.6_angstrom_from_the_semiconductors": 58, "structure_from_the_learned_potential": {"lattice_angstrom": [[4.324, 6.115, 0.0], [-8.647, 6.115, 0.0], [2.945, -4.844, 40.693]], "species": ["Si", "Si", "Si", "Si", "Si", "Si", "Co", "Co", "Co", "Si", "Si", "Si", "Co", "Co", "Co", "Co", "Co", "Co", "Co", "Si", "Co", "Co", "Si", "Si", "Si", "Te", "Te", "Te", "Zn", "Te", "Te", "Te", "Zn", "Te", "Zn", "Zn", "Zn", "Te", "Zn", "Zn", "Te", "Te", "Te", "Te", "Te", "Zn", "Zn", "Zn", "Te", "Te", "Te", "Zn", "Zn", "Zn", "Te", "Te", "Te", "Zn", "Zn", "Zn", "Te", "Te", "Te", "Zn", "Zn", "Zn", "Te", "Te", "Te", "Zn", "Zn", "Zn", "Te", "Te", "Te", "Zn", "Zn", "Zn", "Zn", "Te", "Zn", "Zn", "Te", "Te", "Zn", "Te", "Zn", "Te", "Te", "Zn", "Zn", "Zn", "Te", "Zn", "Te", "Te", "Te", "Zn", "Te", "Te", "Zn", "Zn", "Co", "Si", "Si", "Si", "Co", "Co", "Co", "Co", "Co", "Co", "Co", "Co", "Si", "Si", "Si", "Co", "Co", "Co", "Si", "Si", "Si", "Si", "Si", "Si", "Si", "Co", "Si", "Co", "Si", "Co", "Co", "Co", "Co", "Co", "Co", "Co", "Co", "Co", "Co", "Si", "Si", "Si", "Si", "Si", "Si", "Si", "Si", "Si", "Si", "Si", "Si", "Co", "Co", "Co", "Co", "Co", "Co", "Co", "Co", "Co", "Co", "Co", "Co", "Si", "Si", "Si"], "cartesian_positions_angstrom": [[-0.011, 5.859, -16.734], [-1.459, 9.954, -16.712], [-7.226, 7.911, -16.694], [-2.211, 7.383, -16.329], [-0.753, 3.311, -16.334], [-3.631, 11.482, -16.313], [-3.514, 9.177, -15.788], [-2.079, 5.097, -15.73], [-0.623, 1.003, -15.713], [2.387, 5.276, -15.703], [-3.377, 3.231, -15.672], [-4.84, 7.32, -15.633], [-6.069, 9.245, -15.19], [1.148, 7.176, -15.122], [-4.635, 5.14, -15.08], [0.367, 4.64, -14.921], [-1.073, 8.71, -14.9], [-6.854, 6.715, -14.838], [-1.5, 2.982, -14.27], [-0.786, 6.454, -14.257], [-4.435, 11.06, -14.22], [-2.998, 7.1, -14.201], [-2.271, 10.547, -14.191], [0.697, 2.494, -14.075], [-4.444, 8.878, -13.649], [-3.006, 4.788, -13.244], [2.679, 6.868, -13.208], [-1.764, 8.396, -12.385], [-3.614, 11.508, -12.04], [-6.541, 7.688, -11.941], [-0.017, 4.765, -9.942], [-4.32, 4.748, -9.82], [1.981, 3.103, -9.715], [-4.348, 10.637, -9.688], [-2.064, 9.431, -9.301], [-2.133, 3.51, -9.214], [0.027, 6.025, -7.636], [-6.497, 7.669, -7.585], [-4.36, 6.109, -7.566], [-8.627, 6.135, -7.549], [2.16, 7.621, -7.564], [-2.143, 7.575, -7.524], [-4.324, 4.586, -5.405], [-4.324, 10.701, -5.405], [0.0, 4.586, -5.405], [-2.162, 9.172, -5.405], [-6.486, 9.172, -5.405], [-2.162, 3.057, -5.405], [-2.162, 7.643, -3.243], [-6.486, 7.643, -3.243], [-2.162, 1.529, -3.243], [-4.324, 6.115, -3.243], [-8.647, 6.115, -3.243], [0.0, 6.115, -3.243], [-4.324, 4.586, -1.081], [-4.324, 10.701, -1.081], [0.0, 4.586, -1.081], [-2.162, 9.172, -1.081], [-6.486, 9.172, -1.081], [-2.162, 3.057, -1.081], [-2.162, 7.643, 1.081], [-6.486, 7.643, 1.081], [-2.162, 1.529, 1.081], [-4.324, 6.115, 1.081], [-8.647, 6.115, 1.081], [0.0, 6.115, 1.081], [-4.324, 4.586, 3.243], [-4.324, 10.701, 3.243], [0.0, 4.586, 3.243], [-2.162, 9.172, 3.243], [-6.486, 9.172, 3.243], [-2.162, 3.057, 3.243], [-2.162, 7.643, 5.405], [-6.486, 7.643, 5.405], [-2.162, 1.529, 5.405], [-4.324, 6.115, 5.405], [-8.647, 6.115, 5.405], [0.0, 6.115, 5.405], [-6.47, 9.163, 7.54], [0.005, 4.574, 7.553], [-2.16, 9.174, 7.547], [-2.166, 3.06, 7.55], [-4.323, 10.694, 7.563], [-4.319, 4.59, 7.607], [-0.008, 6.184, 9.629], [-6.464, 7.586, 9.676], [-4.331, 12.213, 9.712], [2.171, 7.644, 9.73], [-2.175, 7.662, 9.74], [-4.292, 6.064, 9.818], [2.233, 3.205, 11.612], [-2.212, 9.386, 11.708], [-0.023, 4.574, 11.732], [-2.161, 2.985, 11.907], [-4.355, 10.846, 11.982], [-4.262, 4.574, 12.08], [-6.749, 7.622, 13.79], [0.41, 5.565, 14.048], [-2.789, 8.043, 14.173], [-1.93, 1.683, 14.354], [-3.832, 5.321, 14.686], [-4.975, 9.857, 14.72], [-4.91, 7.379, 15.528], [1.055, 3.547, 15.615], [-0.383, 7.509, 15.664], [-6.228, 5.522, 15.66], [2.272, 5.432, 15.668], [-3.421, 3.152, 15.683], [-1.695, 9.448, 16.177], [-7.397, 7.47, 16.3], [-0.224, 5.411, 16.334], [-0.962, 2.826, 16.434], [-2.449, 6.919, 16.49], [-3.855, 11.018, 16.564], [-2.219, 4.644, 16.943], [-0.747, 0.593, 17.064], [-3.678, 8.752, 17.076], [-4.406, 5.201, 17.129], [-5.831, 9.378, 17.167], [1.38, 7.274, 17.275], [-5.677, 7.142, 17.689], [0.022, 9.145, 17.725], [1.499, 5.094, 17.756], [-2.144, 10.671, 18.085], [0.745, 2.557, 18.106], [-0.727, 6.612, 18.126], [-3.299, 6.533, 18.635], [-0.577, 4.306, 18.694], [-1.857, 2.481, 18.679], [-2.015, 8.4, 18.713], [-4.735, 10.649, 18.693], [-7.754, 6.388, 18.717], [-4.57, 8.458, 19.357], [-3.137, 4.379, 19.355], [2.638, 6.419, 19.399], [1.906, 3.865, 19.628], [-5.299, 5.896, 19.574], [0.457, 7.941, 19.629], [-0.061, 2.212, 20.265], [-2.944, 10.36, 20.255], [-1.509, 6.274, 20.26], [-6.536, 7.704, 20.254], [-5.1, 3.629, 20.259], [0.664, 5.665, 20.271], [-8.602, 6.112, 20.854], [-2.848, 8.146, 20.844], [-1.41, 4.066, 20.84], [-5.006, 9.674, 21.243], [-3.572, 5.602, 21.216], [-2.126, 1.523, 21.252], [1.024, 3.501, 21.832], [-6.184, 5.537, 21.811], [-0.418, 7.576, 21.827], [2.329, 5.335, 21.839], [-4.882, 7.383, 21.814], [-3.446, 3.295, 21.826], [-1.69, 9.468, 22.492], [-0.251, 5.404, 22.482], [-7.456, 7.432, 22.494], [-3.86, 11.002, 22.731], [-2.422, 6.933, 22.719], [-0.977, 2.853, 22.726], [-5.822, 9.341, 23.392], [-4.394, 5.269, 23.327], [1.39, 7.308, 23.392], [-3.65, 8.72, 23.412], [-2.226, 4.649, 23.37], [-0.778, 0.566, 23.414]]}, "structure_relaxed_in_r2scan": {"lattice_angstrom": [[4.324, 6.115, 0.0], [-8.647, 6.115, 0.0], [2.943, -4.86, 40.731]], "species": ["Si", "Si", "Si", "Si", "Si", "Si", "Co", "Co", "Co", "Si", "Si", "Si", "Co", "Co", "Co", "Co", "Co", "Co", "Co", "Si", "Co", "Co", "Si", "Si", "Si", "Te", "Te", "Te", "Zn", "Te", "Te", "Te", "Zn", "Te", "Zn", "Zn", "Zn", "Te", "Zn", "Zn", "Te", "Te", "Te", "Te", "Te", "Zn", "Zn", "Zn", "Te", "Te", "Te", "Zn", "Zn", "Zn", "Te", "Te", "Te", "Zn", "Zn", "Zn", "Te", "Te", "Te", "Zn", "Zn", "Zn", "Te", "Te", "Te", "Zn", "Zn", "Zn", "Te", "Te", "Te", "Zn", "Zn", "Zn", "Zn", "Te", "Zn", "Zn", "Te", "Te", "Zn", "Te", "Zn", "Te", "Te", "Zn", "Zn", "Zn", "Te", "Zn", "Te", "Te", "Te", "Zn", "Te", "Te", "Zn", "Zn", "Co", "Si", "Si", "Si", "Co", "Co", "Co", "Co", "Co", "Co", "Co", "Co", "Si", "Si", "Si", "Co", "Co", "Co", "Si", "Si", "Si", "Si", "Si", "Si", "Si", "Co", "Si", "Co", "Si", "Co", "Co", "Co", "Co", "Co", "Co", "Co", "Co", "Co", "Co", "Si", "Si", "Si", "Si", "Si", "Si", "Si", "Si", "Si", "Si", "Si", "Si", "Co", "Co", "Co", "Co", "Co", "Co", "Co", "Co", "Co", "Co", "Co", "Co", "Si", "Si", "Si"], "cartesian_positions_angstrom": [[-0.02, 5.864, -16.769], [-1.47, 9.952, -16.751], [-7.237, 7.917, -16.747], [-2.212, 7.39, -16.33], [-0.756, 3.308, -16.357], [-3.651, 11.482, -16.354], [-3.52, 9.197, -15.798], [-2.081, 5.115, -15.703], [-0.626, 1.015, -15.697], [2.39, 5.278, -15.752], [-3.368, 3.235, -15.716], [-4.845, 7.33, -15.705], [-6.076, 9.254, -15.212], [1.178, 7.184, -15.141], [-4.635, 5.16, -15.108], [0.351, 4.66, -14.939], [-1.07, 8.741, -14.889], [-6.874, 6.731, -14.903], [-1.491, 2.974, -14.259], [-0.746, 6.486, -14.243], [-4.44, 11.054, -14.213], [-3.041, 7.094, -14.186], [-2.276, 10.576, -14.272], [0.716, 2.494, -14.099], [-4.504, 8.837, -13.68], [-3.062, 4.766, -13.281], [2.666, 6.842, -13.206], [-1.575, 8.148, -12.385], [-3.516, 11.497, -12.072], [-6.544, 7.722, -11.882], [-0.036, 4.763, -9.93], [-4.328, 4.734, -9.817], [1.967, 3.113, -9.705], [-4.354, 10.654, -9.712], [-2.09, 9.434, -9.301], [-2.143, 3.495, -9.203], [0.017, 6.023, -7.647], [-6.492, 7.673, -7.566], [-4.362, 6.109, -7.584], [-8.613, 6.127, -7.576], [2.161, 7.612, -7.554], [-2.146, 7.58, -7.515], [-4.324, 4.586, -5.405], [-4.324, 10.701, -5.405], [0.0, 4.586, -5.405], [-2.162, 9.172, -5.405], [-6.486, 9.172, -5.405], [-2.162, 3.057, -5.405], [-2.162, 7.643, -3.243], [-6.486, 7.643, -3.243], [-2.162, 1.529, -3.243], [-4.324, 6.115, -3.243], [-8.647, 6.115, -3.243], [0.0, 6.115, -3.243], [-4.324, 4.586, -1.081], [-4.324, 10.701, -1.081], [0.0, 4.586, -1.081], [-2.162, 9.172, -1.081], [-6.486, 9.172, -1.081], [-2.162, 3.057, -1.081], [-2.162, 7.643, 1.081], [-6.486, 7.643, 1.081], [-2.162, 1.529, 1.081], [-4.324, 6.115, 1.081], [-8.647, 6.115, 1.081], [0.0, 6.115, 1.081], [-4.324, 4.586, 3.243], [-4.324, 10.701, 3.243], [0.0, 4.586, 3.243], [-2.162, 9.172, 3.243], [-6.486, 9.172, 3.243], [-2.162, 3.057, 3.243], [-2.162, 7.643, 5.405], [-6.486, 7.643, 5.405], [-2.162, 1.529, 5.405], [-4.324, 6.115, 5.405], [-8.647, 6.115, 5.405], [0.0, 6.115, 5.405], [-6.469, 9.164, 7.554], [0.01, 4.586, 7.551], [-2.159, 9.186, 7.554], [-2.167, 3.076, 7.553], [-4.324, 10.702, 7.555], [-4.319, 4.607, 7.61], [-0.006, 6.202, 9.635], [-6.462, 7.6, 9.686], [-4.334, 12.221, 9.714], [2.176, 7.658, 9.715], [-2.176, 7.68, 9.736], [-4.293, 6.072, 9.848], [2.233, 3.233, 11.633], [-2.199, 9.406, 11.719], [-0.019, 4.612, 11.733], [-2.139, 3.005, 11.909], [-4.34, 10.865, 11.969], [-4.247, 4.59, 12.086], [-6.776, 7.635, 13.767], [0.428, 5.624, 14.037], [-2.788, 8.079, 14.16], [-1.979, 1.675, 14.305], [-3.821, 5.328, 14.716], [-4.977, 9.889, 14.734], [-4.936, 7.411, 15.488], [1.047, 3.551, 15.6], [-0.386, 7.521, 15.666], [-6.227, 5.523, 15.67], [2.24, 5.432, 15.683], [-3.394, 3.15, 15.685], [-1.687, 9.448, 16.122], [-7.398, 7.492, 16.271], [-0.224, 5.41, 16.321], [-0.981, 2.818, 16.412], [-2.464, 6.89, 16.446], [-3.845, 11.023, 16.562], [-2.226, 4.635, 16.983], [-0.745, 0.578, 17.071], [-3.659, 8.747, 17.08], [-4.431, 5.184, 17.122], [-5.826, 9.37, 17.147], [1.374, 7.263, 17.257], [-5.68, 7.128, 17.689], [0.009, 9.14, 17.732], [1.485, 5.082, 17.776], [-2.149, 10.656, 18.092], [0.754, 2.551, 18.119], [-0.737, 6.604, 18.127], [-3.306, 6.53, 18.625], [-0.586, 4.298, 18.67], [-1.875, 2.476, 18.694], [-2.013, 8.397, 18.706], [-4.743, 10.643, 18.703], [-7.758, 6.388, 18.711], [-4.572, 8.445, 19.34], [-3.144, 4.38, 19.344], [2.631, 6.416, 19.389], [1.907, 3.853, 19.644], [-5.309, 5.889, 19.585], [0.452, 7.927, 19.634], [-0.079, 2.211, 20.265], [-2.959, 10.357, 20.256], [-1.52, 6.265, 20.249], [-6.539, 7.697, 20.264], [-5.106, 3.626, 20.262], [0.66, 5.654, 20.273], [-8.607, 6.108, 20.861], [-2.852, 8.135, 20.841], [-1.417, 4.059, 20.845], [-5.006, 9.665, 21.251], [-3.582, 5.6, 21.22], [-2.13, 1.516, 21.26], [1.019, 3.489, 21.84], [-6.194, 5.532, 21.814], [-0.426, 7.567, 21.825], [2.332, 5.335, 21.846], [-4.881, 7.386, 21.829], [-3.448, 3.301, 21.829], [-1.694, 9.459, 22.48], [-0.252, 5.392, 22.47], [-7.46, 7.424, 22.496], [-3.864, 10.991, 22.762], [-2.425, 6.925, 22.737], [-0.981, 2.84, 22.756], [-5.836, 9.331, 23.414], [-4.408, 5.259, 23.349], [1.378, 7.291, 23.388], [-3.65, 8.713, 23.414], [-2.228, 4.649, 23.37], [-0.775, 0.559, 23.422]]}}, {"contact_face": "(110)", "contact_strains_percent": [-1.4, -1.4], "area_angstrom2": 79.3, "formula": "Co56Si54Te39Zn38", "electron_barrier_eV": 1.02, "hole_barrier_eV": 0.94, "interface_energy_J_per_m2": 2.0, "k_mesh": [4, 4, 1], "largest_force_eV_per_angstrom": 0.074, "relaxation_settled": true, "thickest_mixed_layer_angstrom": 0.0, "contact_atoms": 110, "contact_atoms_over_3.6_angstrom_from_the_semiconductors": 79, "structure_from_the_learned_potential": {"lattice_angstrom": [[4.324, 6.115, 0.0], [-8.647, 6.115, 0.0], [4.137, -0.24, 42.72]], "species": ["Co", "Co", "Co", "Si", "Si", "Si", "Si", "Si", "Si", "Si", "Si", "Si", "Co", "Co", "Co", "Si", "Si", "Si", "Co", "Co", "Co", "Co", "Co", "Co", "Si", "Si", "Si", "Zn", "Zn", "Zn", "Te", "Te", "Te", "Te", "Zn", "Te", "Te", "Zn", "Zn", "Zn", "Te", "Zn", "Te", "Zn", "Te", "Te", "Te", "Te", "Zn", "Zn", "Zn", "Te", "Te", "Te", "Zn", "Zn", "Zn", "Te", "Te", "Te", "Zn", "Zn", "Zn", "Te", "Te", "Te", "Zn", "Zn", "Zn", "Te", "Te", "Te", "Zn", "Zn", "Zn", "Te", "Te", "Te", "Zn", "Zn", "Zn", "Zn", "Zn", "Te", "Zn", "Te", "Te", "Te", "Te", "Zn", "Zn", "Te", "Zn", "Zn", "Zn", "Zn", "Te", "Te", "Te", "Te", "Te", "Te", "Zn", "Zn", "Co", "Si", "Si", "Si", "Co", "Co", "Co", "Co", "Co", "Co", "Co", "Si", "Si", "Si", "Co", "Co", "Co", "Si", "Si", "Si", "Si", "Si", "Si", "Si", "Si", "Co", "Si", "Co", "Co", "Co", "Co", "Co", "Co", "Co", "Co", "Co", "Co", "Co", "Si", "Si", "Si", "Si", "Si", "Si", "Si", "Si", "Si", "Si", "Si", "Si", "Co", "Co", "Co", "Co", "Co", "Co", "Co", "Co", "Co", "Co", "Co", "Co", "Si", "Si", "Si", "Si", "Si", "Si", "Si", "Si", "Si", "Si", "Si", "Si", "Co", "Co", "Co", "Co", "Co", "Co", "Co", "Co", "Co"], "cartesian_positions_angstrom": [[-2.748, 3.399, -16.456], [3.004, 5.445, -16.458], [-4.196, 7.48, -16.43], [-4.919, 4.02, -16.399], [-6.355, 8.109, -16.396], [0.845, 6.051, -16.369], [-4.334, 9.698, -15.867], [-1.439, 1.545, -15.87], [-2.869, 5.631, -15.846], [-7.835, 6.171, -15.471], [-0.647, 4.117, -15.42], [-2.071, 8.241, -15.361], [0.603, 2.334, -14.993], [-2.277, 10.49, -14.959], [-0.83, 6.381, -14.902], [0.456, 8.234, -14.774], [-5.274, 6.166, -14.76], [1.918, 4.144, -14.652], [-3.984, 4.329, -14.288], [1.784, 6.351, -14.245], [-5.44, 8.357, -14.218], [-4.676, 10.99, -14.063], [-1.846, 2.777, -14.023], [-3.248, 6.89, -14.007], [-0.412, 0.962, -13.55], [-1.974, 4.963, -13.522], [-3.398, 9.207, -13.463], [-0.085, 6.239, -12.461], [-4.394, 5.645, -12.131], [-3.667, 11.547, -11.984], [-6.359, 7.583, -11.932], [-2.227, 1.56, -11.789], [-2.317, 7.695, -11.617], [0.01, 4.663, -9.969], [2.117, 3.046, -9.811], [-4.354, 4.539, -9.719], [-4.353, 10.702, -9.63], [-2.107, 3.181, -9.581], [-2.224, 9.235, -9.42], [0.038, 6.021, -7.649], [-6.491, 7.68, -7.604], [-4.36, 6.113, -7.562], [2.154, 7.638, -7.559], [0.012, 0.053, -7.506], [-2.14, 7.54, -7.48], [-4.324, 4.586, -5.405], [-4.324, 10.701, -5.405], [0.0, 4.586, -5.405], [-2.162, 9.172, -5.405], [2.162, 3.057, -5.405], [-2.162, 3.057, -5.405], [-2.162, 7.643, -3.243], [-6.486, 7.643, -3.243], [-2.162, 1.529, -3.243], [-4.324, 6.115, -3.243], [0.0, 0.0, -3.243], [0.0, 6.115, -3.243], [-4.324, 4.586, -1.081], [-4.324, 10.701, -1.081], [0.0, 4.586, -1.081], [-2.162, 9.172, -1.081], [2.162, 3.057, -1.081], [-2.162, 3.057, -1.081], [-2.162, 7.643, 1.081], [-6.486, 7.643, 1.081], [-2.162, 1.529, 1.081], [-4.324, 6.115, 1.081], [0.0, 0.0, 1.081], [0.0, 6.115, 1.081], [-4.324, 4.586, 3.243], [-4.324, 10.701, 3.243], [0.0, 4.586, 3.243], [-2.162, 9.172, 3.243], [2.162, 3.057, 3.243], [-2.162, 3.057, 3.243], [-2.162, 7.643, 5.405], [-6.486, 7.643, 5.405], [-2.162, 1.529, 5.405], [-4.324, 6.115, 5.405], [0.0, 0.0, 5.405], [0.0, 6.115, 5.405], [-2.153, 9.197, 7.52], [2.142, 3.063, 7.543], [-4.312, 4.594, 7.564], [-2.16, 3.048, 7.564], [-0.01, 4.59, 7.588], [-4.338, 10.7, 7.596], [-2.124, 7.664, 9.664], [-6.495, 7.606, 9.679], [-4.283, 6.157, 9.693], [4.272, 6.164, 9.726], [2.112, 7.633, 9.753], [-0.014, 6.014, 9.832], [-2.142, 9.418, 11.614], [-2.079, 3.226, 11.727], [2.093, 3.103, 11.719], [-4.26, 4.674, 11.883], [-4.399, 10.752, 11.971], [0.042, 4.647, 12.089], [-2.058, 7.687, 13.664], [-5.982, 7.515, 13.934], [-2.199, 1.748, 14.415], [-3.867, 5.652, 14.423], [-4.87, 10.37, 14.583], [-3.865, 8.205, 15.342], [-1.121, 5.857, 15.427], [0.236, 1.843, 15.474], [-2.524, 10.037, 15.481], [-2.423, 4.048, 15.511], [-7.083, 6.147, 15.952], [-1.37, 8.107, 16.082], [0.101, 4.013, 16.09], [-6.311, 8.663, 16.226], [0.843, 6.596, 16.285], [-4.911, 4.56, 16.349], [2.098, 4.802, 16.734], [-3.716, 2.737, 16.857], [-5.088, 6.82, 16.852], [-2.937, 6.187, 16.949], [-4.374, 10.366, 16.934], [-1.504, 2.138, 16.959], [-0.16, 0.311, 17.418], [-3.079, 8.417, 17.49], [-1.603, 4.34, 17.54], [-6.634, 4.904, 17.866], [-0.868, 6.892, 17.892], [0.617, 2.854, 17.888], [-5.471, 9.027, 18.413], [1.744, 6.954, 18.437], [-6.751, 7.17, 18.48], [-4.034, 4.918, 18.467], [-1.017, 9.181, 18.496], [0.448, 5.133, 18.5], [-2.755, 3.019, 19.155], [-4.196, 7.108, 19.14], [3.017, 5.068, 19.13], [-0.573, 1.509, 19.36], [-2.029, 5.58, 19.406], [-3.469, 9.668, 19.364], [1.388, 3.173, 20.034], [-0.06, 7.24, 20.044], [-5.824, 5.207, 20.031], [-0.784, 3.778, 20.041], [-2.231, 7.86, 20.034], [-7.992, 5.826, 20.012], [1.292, 5.383, 20.619], [-4.485, 3.338, 20.621], [-5.92, 7.423, 20.615], [-2.314, 1.805, 21.012], [-3.76, 5.886, 21.012], [-5.197, 9.969, 21.001], [0.298, 1.873, 21.587], [-1.145, 5.947, 21.601], [-2.59, 10.029, 21.588], [3.324, 6.146, 21.596], [-2.445, 4.1, 21.608], [-3.888, 8.186, 21.597], [-1.312, 8.13, 22.259], [-7.076, 6.093, 22.252], [0.132, 4.05, 22.26], [0.859, 6.598, 22.504], [-4.909, 4.562, 22.497], [-6.349, 8.643, 22.494], [-1.496, 2.143, 23.155], [-2.94, 6.222, 23.147], [-4.381, 10.306, 23.146], [-3.665, 2.761, 23.168], [-5.109, 6.841, 23.159], [2.1, 4.803, 23.168], [-1.596, 4.349, 23.748], [-3.04, 8.434, 23.742], [-0.155, 0.279, 23.749], [-0.873, 6.914, 24.146], [-6.643, 4.877, 24.139], [0.563, 2.832, 24.144], [1.739, 6.97, 24.747], [-4.028, 4.93, 24.727], [-5.468, 9.012, 24.728], [0.439, 5.127, 24.724], [-1.006, 9.2, 24.714], [-6.77, 7.164, 24.713], [-4.197, 7.113, 25.341], [3.008, 5.074, 25.372], [-2.754, 3.024, 25.369], [-2.018, 5.578, 25.586], [-3.464, 9.658, 25.589], [-0.577, 1.496, 25.612]]}, "structure_relaxed_in_r2scan": {"lattice_angstrom": [[4.324, 6.115, 0.0], [-8.647, 6.115, 0.0], [4.139, -0.229, 42.738]], "species": ["Co", "Co", "Co", "Si", "Si", "Si", "Si", "Si", "Si", "Si", "Si", "Si", "Co", "Co", "Co", "Si", "Si", "Si", "Co", "Co", "Co", "Co", "Co", "Co", "Si", "Si", "Si", "Zn", "Zn", "Zn", "Te", "Te", "Te", "Te", "Zn", "Te", "Te", "Zn", "Zn", "Zn", "Te", "Zn", "Te", "Zn", "Te", "Te", "Te", "Te", "Zn", "Zn", "Zn", "Te", "Te", "Te", "Zn", "Zn", "Zn", "Te", "Te", "Te", "Zn", "Zn", "Zn", "Te", "Te", "Te", "Zn", "Zn", "Zn", "Te", "Te", "Te", "Zn", "Zn", "Zn", "Te", "Te", "Te", "Zn", "Zn", "Zn", "Zn", "Zn", "Te", "Zn", "Te", "Te", "Te", "Te", "Zn", "Zn", "Te", "Zn", "Zn", "Zn", "Zn", "Te", "Te", "Te", "Te", "Te", "Te", "Zn", "Zn", "Co", "Si", "Si", "Si", "Co", "Co", "Co", "Co", "Co", "Co", "Co", "Si", "Si", "Si", "Co", "Co", "Co", "Si", "Si", "Si", "Si", "Si", "Si", "Si", "Si", "Co", "Si", "Co", "Co", "Co", "Co", "Co", "Co", "Co", "Co", "Co", "Co", "Co", "Si", "Si", "Si", "Si", "Si", "Si", "Si", "Si", "Si", "Si", "Si", "Si", "Co", "Co", "Co", "Co", "Co", "Co", "Co", "Co", "Co", "Co", "Co", "Co", "Si", "Si", "Si", "Si", "Si", "Si", "Si", "Si", "Si", "Si", "Si", "Si", "Co", "Co", "Co", "Co", "Co", "Co", "Co", "Co", "Co"], "cartesian_positions_angstrom": [[-2.748, 3.393, -16.449], [3.009, 5.439, -16.443], [-4.193, 7.472, -16.405], [-4.92, 4.008, -16.404], [-6.353, 8.087, -16.413], [0.845, 6.033, -16.392], [-4.323, 9.699, -15.873], [-1.431, 1.548, -15.881], [-2.868, 5.616, -15.846], [-7.842, 6.158, -15.484], [-0.64, 4.092, -15.434], [-2.062, 8.236, -15.367], [0.608, 2.316, -15.007], [-2.283, 10.478, -14.973], [-0.822, 6.352, -14.88], [0.456, 8.228, -14.797], [-5.274, 6.156, -14.755], [1.918, 4.118, -14.649], [-3.993, 4.327, -14.277], [1.784, 6.326, -14.254], [-5.436, 8.33, -14.206], [-4.677, 10.986, -14.058], [-1.86, 2.749, -14.004], [-3.236, 6.894, -13.999], [-0.429, 0.958, -13.572], [-2.004, 4.934, -13.565], [-3.415, 9.19, -13.493], [-0.063, 6.336, -12.518], [-4.369, 5.668, -12.134], [-3.718, 11.549, -11.967], [-6.344, 7.554, -11.917], [-2.174, 1.563, -11.74], [-2.269, 7.732, -11.611], [0.003, 4.686, -9.97], [2.096, 3.049, -9.823], [-4.354, 4.554, -9.709], [-4.374, 10.71, -9.604], [-2.108, 3.214, -9.565], [-2.238, 9.25, -9.418], [0.032, 6.024, -7.666], [-6.494, 7.689, -7.593], [-4.364, 6.122, -7.576], [2.15, 7.645, -7.549], [0.009, 0.068, -7.508], [-2.144, 7.552, -7.47], [-4.324, 4.586, -5.405], [-4.324, 10.701, -5.405], [0.0, 4.586, -5.405], [-2.162, 9.172, -5.405], [2.162, 3.057, -5.405], [-2.162, 3.057, -5.405], [-2.162, 7.643, -3.243], [-6.486, 7.643, -3.243], [-2.162, 1.529, -3.243], [-4.324, 6.115, -3.243], [0.0, 0.0, -3.243], [0.0, 6.115, -3.243], [-4.324, 4.586, -1.081], [-4.324, 10.701, -1.081], [0.0, 4.586, -1.081], [-2.162, 9.172, -1.081], [2.162, 3.057, -1.081], [-2.162, 3.057, -1.081], [-2.162, 7.643, 1.081], [-6.486, 7.643, 1.081], [-2.162, 1.529, 1.081], [-4.324, 6.115, 1.081], [0.0, 0.0, 1.081], [0.0, 6.115, 1.081], [-4.324, 4.586, 3.243], [-4.324, 10.701, 3.243], [0.0, 4.586, 3.243], [-2.162, 9.172, 3.243], [2.162, 3.057, 3.243], [-2.162, 3.057, 3.243], [-2.162, 7.643, 5.405], [-6.486, 7.643, 5.405], [-2.162, 1.529, 5.405], [-4.324, 6.115, 5.405], [0.0, 0.0, 5.405], [0.0, 6.115, 5.405], [-2.154, 9.197, 7.531], [2.145, 3.066, 7.55], [-4.311, 4.597, 7.559], [-2.159, 3.053, 7.568], [-0.008, 4.594, 7.573], [-4.335, 10.705, 7.594], [-2.128, 7.669, 9.666], [-6.495, 7.599, 9.668], [-4.286, 6.15, 9.709], [4.273, 6.154, 9.746], [2.12, 7.638, 9.742], [-0.012, 6.019, 9.82], [-2.168, 9.42, 11.636], [-2.072, 3.286, 11.676], [2.106, 3.106, 11.708], [-4.276, 4.672, 11.889], [-4.402, 10.764, 11.994], [0.066, 4.666, 12.051], [-2.043, 7.636, 13.643], [-6.007, 7.55, 13.9], [-2.136, 1.742, 14.416], [-3.867, 5.664, 14.453], [-4.92, 10.326, 14.629], [-3.844, 8.178, 15.306], [-1.099, 5.834, 15.426], [0.249, 1.838, 15.474], [-2.547, 10.049, 15.486], [-2.411, 4.041, 15.505], [-7.091, 6.151, 15.932], [-1.374, 8.094, 16.045], [0.098, 3.998, 16.099], [-6.306, 8.671, 16.188], [0.863, 6.586, 16.277], [-4.915, 4.55, 16.322], [2.099, 4.798, 16.762], [-3.719, 2.739, 16.865], [-5.107, 6.818, 16.859], [-2.936, 6.186, 16.918], [-4.358, 10.379, 16.95], [-1.511, 2.138, 16.944], [-0.151, 0.318, 17.429], [-3.083, 8.422, 17.487], [-1.602, 4.342, 17.554], [-6.637, 4.914, 17.871], [-0.872, 6.885, 17.888], [0.625, 2.843, 17.896], [-5.464, 9.022, 18.414], [1.753, 6.949, 18.454], [-6.755, 7.168, 18.483], [-4.026, 4.915, 18.467], [-1.023, 9.179, 18.476], [0.454, 5.126, 18.485], [-2.751, 3.015, 19.134], [-4.196, 7.107, 19.112], [3.024, 5.067, 19.125], [-0.571, 1.52, 19.374], [-2.032, 5.589, 19.408], [-3.465, 9.674, 19.37], [1.398, 3.171, 20.028], [-0.053, 7.237, 20.027], [-5.809, 5.196, 20.022], [-0.782, 3.783, 20.052], [-2.234, 7.86, 20.047], [-7.987, 5.83, 20.032], [1.292, 5.379, 20.626], [-4.482, 3.332, 20.624], [-5.917, 7.421, 20.621], [-2.315, 1.806, 21.021], [-3.759, 5.889, 21.017], [-5.193, 9.966, 21.013], [0.305, 1.87, 21.6], [-1.141, 5.946, 21.607], [-2.586, 10.028, 21.596], [3.317, 6.136, 21.598], [-2.452, 4.092, 21.604], [-3.893, 8.174, 21.597], [-1.31, 8.132, 22.258], [-7.075, 6.096, 22.246], [0.133, 4.052, 22.255], [0.86, 6.604, 22.522], [-4.908, 4.567, 22.51], [-6.348, 8.651, 22.517], [-1.484, 2.142, 23.163], [-2.927, 6.221, 23.158], [-4.366, 10.306, 23.158], [-3.664, 2.763, 23.176], [-5.109, 6.842, 23.166], [2.101, 4.804, 23.179], [-1.589, 4.353, 23.749], [-3.034, 8.438, 23.744], [-0.152, 0.282, 23.757], [-0.867, 6.912, 24.16], [-6.636, 4.875, 24.151], [0.566, 2.829, 24.156], [1.742, 6.978, 24.751], [-4.026, 4.934, 24.733], [-5.472, 9.019, 24.736], [0.444, 5.126, 24.752], [-1.006, 9.193, 24.737], [-6.772, 7.152, 24.736], [-4.193, 7.126, 25.352], [3.009, 5.082, 25.392], [-2.754, 3.032, 25.38], [-2.015, 5.572, 25.611], [-3.458, 9.654, 25.615], [-0.577, 1.497, 25.65]]}}, {"contact_face": "(100)", "contact_strains_percent": [4.6, -1.4], "area_angstrom2": 79.3, "formula": "Co48Si47Te36Zn35", "electron_barrier_eV": 1.04, "hole_barrier_eV": 0.91, "interface_energy_J_per_m2": 1.86, "rough_electron_barriers_at_the_semiconductors_upper_and_lower_faces_from_the_field_in_its_middle_eV": [1.25, 0.84], "k_mesh": [4, 2, 1], "largest_force_eV_per_angstrom": 0.067, "relaxation_settled": true, "thickest_mixed_layer_angstrom": 0.0, "contact_atoms": 95, "contact_atoms_over_3.6_angstrom_from_the_semiconductors": 67, "structure_from_the_learned_potential": {"lattice_angstrom": [[0.0, 6.115, 0.0], [-12.971, 0.0, 0.0], [-0.166, -1.567, 39.45]], "species": ["Co", "Co", "Co", "Co", "Si", "Si", "Si", "Si", "Si", "Co", "Co", "Si", "Si", "Co", "Co", "Si", "Co", "Co", "Co", "Co", "Si", "Si", "Si", "Si", "Si", "Co", "Si", "Si", "Co", "Co", "Co", "Zn", "Te", "Te", "Zn", "Zn", "Te", "Zn", "Te", "Te", "Zn", "Te", "Zn", "Te", "Zn", "Te", "Zn", "Zn", "Te", "Te", "Te", "Te", "Zn", "Zn", "Zn", "Te", "Te", "Te", "Zn", "Zn", "Zn", "Te", "Te", "Te", "Zn", "Zn", "Zn", "Te", "Te", "Te", "Zn", "Zn", "Zn", "Te", "Te", "Te", "Zn", "Zn", "Zn", "Te", "Te", "Te", "Zn", "Zn", "Zn", "Te", "Te", "Te", "Zn", "Zn", "Zn", "Zn", "Zn", "Zn", "Te", "Te", "Te", "Te", "Te", "Zn", "Te", "Zn", "Si", "Si", "Co", "Co", "Co", "Si", "Si", "Co", "Si", "Si", "Si", "Si", "Co", "Co", "Co", "Co", "Co", "Si", "Co", "Si", "Si", "Co", "Co", "Si", "Si", "Si", "Si", "Si", "Co", "Co", "Co", "Co", "Co", "Co", "Co", "Co", "Si", "Si", "Si", "Si", "Si", "Si", "Si", "Si", "Co", "Co", "Co", "Co", "Co", "Co", "Co", "Co", "Si", "Si", "Si", "Si", "Si", "Si", "Si", "Si", "Co", "Co", "Co", "Co"], "cartesian_positions_angstrom": [[-12.201, 0.745, -16.848], [-8.935, 3.837, -16.862], [-5.705, 0.78, -16.854], [-2.456, 3.812, -16.827], [-6.638, 4.779, -16.778], [-0.172, 4.749, -16.741], [-9.852, 1.715, -16.754], [-3.369, 1.706, -16.716], [-10.412, 5.362, -15.965], [-8.252, 0.1, -15.966], [-1.757, 0.111, -15.937], [-3.972, 5.354, -15.941], [-7.212, 2.338, -15.954], [-5.0, 3.178, -15.944], [-11.431, 3.125, -15.9], [-0.735, 2.254, -15.836], [-12.293, 5.273, -14.744], [-5.954, 5.359, -14.696], [-9.122, 2.35, -14.688], [-2.719, 2.349, -14.619], [-11.657, 1.262, -14.614], [-4.966, 1.349, -14.526], [-1.703, 4.442, -14.501], [-8.19, 4.438, -14.36], [-7.541, 0.809, -13.948], [-3.388, 5.993, -13.847], [-10.721, 3.958, -13.811], [-4.337, 3.902, -13.808], [-6.49, 2.9, -13.79], [-0.007, 2.976, -13.757], [-9.8, 6.096, -13.762], [-0.226, 5.306, -12.49], [-1.813, 1.488, -12.381], [-10.715, 1.869, -12.108], [-4.727, 5.918, -11.942], [-8.463, 5.91, -11.787], [-6.505, 1.74, -11.505], [-2.162, 2.893, -10.019], [-0.034, 4.564, -9.902], [-4.263, 4.558, -9.722], [-10.825, 3.12, -9.646], [-8.664, 4.624, -9.566], [-6.465, 3.216, -9.365], [-2.139, 1.565, -7.675], [-0.056, 6.058, -7.624], [-10.869, 1.521, -7.587], [-4.23, 6.097, -7.555], [-8.679, 0.086, -7.462], [-6.446, 1.467, -7.472], [0.0, 4.586, -5.405], [-8.647, 4.586, -5.405], [-4.324, 4.586, -5.405], [-10.809, 3.057, -5.405], [-6.486, 3.057, -5.405], [-2.162, 3.057, -5.405], [-10.809, 1.529, -3.243], [-6.486, 1.529, -3.243], [-2.162, 1.529, -3.243], [-8.647, 0.0, -3.243], [-4.324, 0.0, -3.243], [0.0, 0.0, -3.243], [-8.647, 4.586, -1.081], [-4.324, 4.586, -1.081], [0.0, 4.586, -1.081], [-6.486, 3.057, -1.081], [-2.162, 3.057, -1.081], [-10.809, 3.057, -1.081], [-6.486, 1.529, 1.081], [-2.162, 1.529, 1.081], [-10.809, 1.529, 1.081], [-4.324, 0.0, 1.081], [0.0, 0.0, 1.081], [-8.647, 0.0, 1.081], [-4.324, 4.586, 3.243], [0.0, 4.586, 3.243], [-8.647, 4.586, 3.243], [-2.162, 3.057, 3.243], [-10.809, 3.057, 3.243], [-6.486, 3.057, 3.243], [-2.162, 1.529, 5.405], [-10.809, 1.529, 5.405], [-6.486, 1.529, 5.405], [0.0, 0.0, 5.405], [-8.647, 0.0, 5.405], [-4.324, 0.0, 5.405], [-8.635, 4.517, 7.529], [-0.007, 4.564, 7.535], [-4.318, 4.612, 7.572], [-2.175, 3.054, 7.571], [-6.428, 3.017, 7.595], [-10.838, 3.028, 7.616], [-8.509, 0.306, 9.253], [-4.419, 0.174, 9.617], [-0.023, 0.021, 9.623], [-2.163, 1.565, 9.75], [-10.782, 1.442, 9.798], [-6.486, 1.718, 9.87], [-12.705, 4.428, 11.679], [-4.327, 4.838, 11.8], [-2.188, 3.093, 11.964], [-8.417, 3.987, 12.306], [-10.951, 2.34, 12.356], [-3.526, 0.15, 13.93], [-10.176, 0.11, 13.987], [-5.744, 5.144, 13.994], [-9.118, 2.21, 14.014], [-12.321, 5.23, 14.074], [-0.46, 3.118, 14.085], [-6.755, 3.026, 14.059], [-2.558, 2.196, 14.154], [-0.928, 0.671, 14.677], [-7.352, 0.681, 14.696], [-10.674, 3.788, 14.791], [-4.105, 3.741, 14.801], [-11.718, 1.656, 14.836], [-8.456, 4.668, 14.824], [-5.144, 1.584, 14.88], [-1.958, 4.673, 14.979], [-9.35, 0.69, 16.101], [-5.132, 5.818, 16.129], [-6.105, 3.721, 16.152], [-8.389, 2.794, 16.149], [-11.652, 5.878, 16.169], [-12.597, 3.745, 16.186], [-2.866, 0.667, 16.207], [-1.905, 2.782, 16.239], [-7.791, 5.299, 16.95], [-11.044, 2.234, 16.975], [-4.548, 2.215, 16.997], [-1.315, 5.304, 17.03], [-6.767, 1.342, 17.029], [-9.995, 4.419, 17.034], [-0.278, 1.354, 17.077], [-3.539, 4.402, 17.095], [-9.104, 2.256, 18.267], [-5.864, 5.308, 18.277], [-2.616, 2.249, 18.332], [-12.333, 5.319, 18.302], [-10.044, 0.151, 18.328], [-6.804, 3.198, 18.331], [-3.57, 0.14, 18.369], [-0.317, 3.205, 18.366], [-7.39, 0.713, 19.145], [-4.15, 3.766, 19.184], [-0.898, 0.71, 19.192], [-10.628, 3.773, 19.154], [-11.653, 1.584, 19.222], [-8.411, 4.648, 19.195], [-5.179, 1.586, 19.217], [-1.928, 4.639, 19.246], [-9.326, 0.7, 20.432], [-6.092, 3.754, 20.438], [-2.845, 0.686, 20.466], [-12.562, 3.74, 20.455], [-11.634, 5.857, 20.521], [-8.392, 2.806, 20.495], [-5.147, 5.86, 20.513], [-1.9, 2.792, 20.54], [-11.044, 2.228, 21.342], [-7.797, 5.303, 21.313], [-4.555, 2.236, 21.337], [-1.323, 5.292, 21.359], [-10.011, 4.426, 21.356], [-6.775, 1.368, 21.355], [-3.542, 4.419, 21.382], [-0.282, 1.348, 21.412]]}, "structure_relaxed_in_r2scan": {"lattice_angstrom": [[0.0, 6.115, 0.0], [-12.971, 0.0, 0.0], [-0.156, -1.564, 39.455]], "species": ["Co", "Co", "Co", "Co", "Si", "Si", "Si", "Si", "Si", "Co", "Co", "Si", "Si", "Co", "Co", "Si", "Co", "Co", "Co", "Co", "Si", "Si", "Si", "Si", "Si", "Co", "Si", "Si", "Co", "Co", "Co", "Zn", "Te", "Te", "Zn", "Zn", "Te", "Zn", "Te", "Te", "Zn", "Te", "Zn", "Te", "Zn", "Te", "Zn", "Zn", "Te", "Te", "Te", "Te", "Zn", "Zn", "Zn", "Te", "Te", "Te", "Zn", "Zn", "Zn", "Te", "Te", "Te", "Zn", "Zn", "Zn", "Te", "Te", "Te", "Zn", "Zn", "Zn", "Te", "Te", "Te", "Zn", "Zn", "Zn", "Te", "Te", "Te", "Zn", "Zn", "Zn", "Te", "Te", "Te", "Zn", "Zn", "Zn", "Zn", "Zn", "Zn", "Te", "Te", "Te", "Te", "Te", "Zn", "Te", "Zn", "Si", "Si", "Co", "Co", "Co", "Si", "Si", "Co", "Si", "Si", "Si", "Si", "Co", "Co", "Co", "Co", "Co", "Si", "Co", "Si", "Si", "Co", "Co", "Si", "Si", "Si", "Si", "Si", "Co", "Co", "Co", "Co", "Co", "Co", "Co", "Co", "Si", "Si", "Si", "Si", "Si", "Si", "Si", "Si", "Co", "Co", "Co", "Co", "Co", "Co", "Co", "Co", "Si", "Si", "Si", "Si", "Si", "Si", "Si", "Si", "Co", "Co", "Co", "Co"], "cartesian_positions_angstrom": [[-12.227, 0.746, -16.821], [-8.937, 3.839, -16.848], [-5.705, 0.784, -16.834], [-2.462, 3.812, -16.798], [-6.649, 4.781, -16.784], [-0.18, 4.747, -16.728], [-9.864, 1.717, -16.754], [-3.385, 1.702, -16.722], [-10.42, 5.361, -15.969], [-8.263, 0.111, -15.968], [-1.764, 0.13, -15.914], [-3.993, 5.359, -15.963], [-7.223, 2.334, -15.974], [-5.015, 3.192, -15.935], [-11.435, 3.119, -15.878], [-0.743, 2.262, -15.822], [-12.283, 5.279, -14.724], [-5.972, 5.36, -14.684], [-9.116, 2.37, -14.684], [-2.746, 2.341, -14.617], [-11.686, 1.27, -14.574], [-4.991, 1.343, -14.544], [-1.721, 4.436, -14.502], [-8.188, 4.446, -14.383], [-7.552, 0.812, -13.952], [-3.383, 6.011, -13.88], [-10.694, 3.955, -13.804], [-4.323, 3.907, -13.838], [-6.487, 2.902, -13.798], [-0.005, 3.032, -13.749], [-9.793, 6.11, -13.764], [-0.256, 5.298, -12.492], [-1.786, 1.494, -12.404], [-10.679, 1.909, -12.082], [-4.732, 5.881, -11.979], [-8.499, 5.891, -11.79], [-6.486, 1.721, -11.526], [-2.151, 2.874, -10.052], [-0.028, 4.56, -9.897], [-4.249, 4.556, -9.734], [-10.81, 3.139, -9.632], [-8.636, 4.623, -9.562], [-6.447, 3.209, -9.376], [-2.138, 1.563, -7.67], [-0.06, 6.049, -7.64], [-10.867, 1.517, -7.571], [-4.223, 6.09, -7.571], [-8.672, 0.093, -7.472], [-6.437, 1.466, -7.46], [0.0, 4.586, -5.405], [-8.647, 4.586, -5.405], [-4.324, 4.586, -5.405], [-10.809, 3.057, -5.405], [-6.486, 3.057, -5.405], [-2.162, 3.057, -5.405], [-10.809, 1.529, -3.243], [-6.486, 1.529, -3.243], [-2.162, 1.529, -3.243], [-8.647, 0.0, -3.243], [-4.324, 0.0, -3.243], [0.0, 0.0, -3.243], [-8.647, 4.586, -1.081], [-4.324, 4.586, -1.081], [0.0, 4.586, -1.081], [-6.486, 3.057, -1.081], [-2.162, 3.057, -1.081], [-10.809, 3.057, -1.081], [-6.486, 1.529, 1.081], [-2.162, 1.529, 1.081], [-10.809, 1.529, 1.081], [-4.324, 0.0, 1.081], [0.0, 0.0, 1.081], [-8.647, 0.0, 1.081], [-4.324, 4.586, 3.243], [0.0, 4.586, 3.243], [-8.647, 4.586, 3.243], [-2.162, 3.057, 3.243], [-10.809, 3.057, 3.243], [-6.486, 3.057, 3.243], [-2.162, 1.529, 5.405], [-10.809, 1.529, 5.405], [-6.486, 1.529, 5.405], [0.0, 0.0, 5.405], [-8.647, 0.0, 5.405], [-4.324, 0.0, 5.405], [-8.625, 4.511, 7.518], [-0.002, 4.562, 7.524], [-4.315, 4.603, 7.567], [-2.169, 3.053, 7.579], [-6.422, 3.004, 7.613], [-10.834, 3.032, 7.624], [-8.495, 0.296, 9.249], [-4.384, 0.183, 9.616], [-0.002, 0.003, 9.636], [-2.129, 1.563, 9.742], [-10.765, 1.432, 9.776], [-6.469, 1.703, 9.876], [-12.657, 4.393, 11.666], [-4.273, 4.869, 11.836], [-2.155, 3.081, 11.98], [-8.37, 3.947, 12.302], [-10.942, 2.298, 12.355], [-3.548, 0.137, 13.964], [-10.19, 0.112, 14.02], [-5.785, 5.111, 13.964], [-9.132, 2.215, 14.02], [-12.351, 5.209, 14.068], [-0.494, 3.13, 14.096], [-6.756, 3.011, 14.078], [-2.587, 2.19, 14.164], [-0.936, 0.686, 14.667], [-7.354, 0.678, 14.702], [-10.677, 3.8, 14.804], [-4.125, 3.737, 14.783], [-11.741, 1.667, 14.818], [-8.47, 4.687, 14.789], [-5.154, 1.562, 14.882], [-1.984, 4.682, 14.979], [-9.371, 0.697, 16.089], [-5.138, 5.812, 16.134], [-6.131, 3.726, 16.138], [-8.394, 2.805, 16.146], [-11.673, 5.883, 16.168], [-12.626, 3.749, 16.179], [-2.883, 0.665, 16.206], [-1.913, 2.784, 16.245], [-7.794, 5.304, 16.956], [-11.049, 2.246, 16.976], [-4.549, 2.217, 17.0], [-1.313, 5.315, 17.038], [-6.767, 1.352, 17.004], [-9.999, 4.432, 17.012], [-0.282, 1.366, 17.061], [-3.538, 4.411, 17.072], [-9.084, 2.258, 18.265], [-5.848, 5.307, 18.281], [-2.601, 2.25, 18.341], [-12.318, 5.324, 18.31], [-10.048, 0.158, 18.336], [-6.806, 3.203, 18.341], [-3.566, 0.144, 18.383], [-0.314, 3.213, 18.381], [-7.393, 0.716, 19.139], [-4.154, 3.766, 19.181], [-0.897, 0.715, 19.2], [-10.634, 3.777, 19.152], [-11.659, 1.599, 19.21], [-8.422, 4.664, 19.18], [-5.183, 1.599, 19.204], [-1.935, 4.651, 19.237], [-9.344, 0.709, 20.447], [-6.114, 3.762, 20.45], [-2.863, 0.697, 20.487], [-12.582, 3.75, 20.48], [-11.636, 5.861, 20.532], [-8.396, 2.811, 20.497], [-5.153, 5.863, 20.517], [-1.898, 2.796, 20.557], [-11.043, 2.236, 21.338], [-7.797, 5.31, 21.305], [-4.556, 2.244, 21.331], [-1.33, 5.297, 21.357], [-10.007, 4.422, 21.352], [-6.771, 1.364, 21.343], [-3.539, 4.414, 21.371], [-0.271, 1.34, 21.426]]}}], "notes_on_the_results": {"notes": ["the search could add or remove atoms at the chemical potentials given, as if from a reservoir, and the interface energy includes what that gained; had the two crystals been their only source, with pure elements left over, the same cells would give 2.17 J/m², or less if those elements reacted in turn", "the calculated gap is 0.2 to 0.4 eV narrower than the measured one"]}, "run_times": ["structure search with the learned potential PET-MAD, 4 runs (118 to 187 atoms): 665 to 1,621 s each on 16 vCPUs (AMD EPYC).", "r²SCAN relaxation in our DFT code, 4 runs (118 to 187 atoms): 91 to 384 s each on 16 vCPUs (AMD EPYC, Intel Xeon).", "r²SCAN single point in our DFT code (118 atoms): 1,048 s on 16 vCPUs (Intel Xeon).", "r²SCAN single point in our DFT code, 2 runs (168 to 187 atoms): 240 to 430 s each on 60 vCPUs (Intel Xeon).", "r²SCAN single point in our DFT code (166 atoms): 204 s on 16 vCPUs (Intel Xeon)."]}